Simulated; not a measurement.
{"formula": "Ba3TeO6", "space_group": "P2_1/c", "property": "electric field gradients and quadrupole couplings", "method": {"name": "r²SCAN", "program": "dft", "known_error": "In our tests on 74 crystals, 83 quadrupole couplings of various elements lay typically 10% from the measured ones, and within 25% four times in five, though small ones can be far off."}, "notes": ["The gradients are for atoms at rest. Vzz is the tensor's principal value of largest size. A coupling is the size of eQVzz/h, for the isotope's tabulated quadrupole moment Q (Stone, IAEA, INDC(NDS)-0833, 2021). A site's number counts its element's sites in the structure's order.", "Spin–orbit coupling is left out, which can move the gradients at and beside Te. In our tests it moved some heavy elements' by next to nothing, and Bi's in Bi₂Se₃ by over half.", "The remaining notes are on the crystal's structure and ground state.", "The gap in r²SCAN is typically 20 to 30% too narrow, by our tests."], "caution": "Some of these results are doubtful; see the notes after them.", "structure": {"cell": {"a": 6.24, "b": 6.228, "c": 10.688, "beta": 124.61}, "sites": [["Ba", "2a", 0, 0, 0], ["Ba", "4e", 0.261, 0.0271, 0.7519], ["Te", "2d", 0.5, 0, 0.5], ["O", "4e", 0.2069, 0.0246, 0.2887], ["O", "4e", 0.3008, 0.69, 0.0411], ["O", "4e", 0.3692, 0.2454, 0.5502]], "relaxed_in": "r²SCAN", "starting_structure": "a calculated one from the Alexandria database"}, "values": {"sites": {"Ba1": {"Vzz_1e21_V_per_m2": 3.62, "asymmetry": 0.74, "isotope": "137Ba", "quadrupole_coupling_size_MHz": 20.7, "highest_NQR_line_MHz": 11.2}, "Ba2": {"Vzz_1e21_V_per_m2": -7.49, "asymmetry": 0.27, "isotope": "137Ba", "quadrupole_coupling_size_MHz": 42.7, "highest_NQR_line_MHz": 21.6}, "Te": {"Vzz_1e21_V_per_m2": -0.81, "asymmetry": 0.9}, "O1": {"Vzz_1e21_V_per_m2": 9.93, "asymmetry": 0.14, "Vzz_axis": "towards a neighbouring Te", "isotope": "17O", "quadrupole_coupling_size_MHz": 6.15, "highest_NQR_line_MHz": 1.84}, "O2": {"Vzz_1e21_V_per_m2": 9.56, "asymmetry": 0.14, "Vzz_axis": "towards a neighbouring Te", "isotope": "17O", "quadrupole_coupling_size_MHz": 5.92, "highest_NQR_line_MHz": 1.77}, "O3": {"Vzz_1e21_V_per_m2": 9.77, "asymmetry": 0.19, "Vzz_axis": "towards a neighbouring Te", "isotope": "17O", "quadrupole_coupling_size_MHz": 6.05, "highest_NQR_line_MHz": 1.8}}}, "ground_state": {"method": "r²SCAN", "program": "dft", "energy_above_hull_meV_per_atom": 16, "magnetic_order": "none"}, "notes_on_the_results": {"notes": ["By Löwdin's projections, O1's p orbital along the axis of Vzz holds 1.50 electrons, and the two across it 1.77 each on average; O2's p orbital along the axis of Vzz holds 1.50 electrons, and the two across it 1.77 each on average; O3's p orbital along the axis of Vzz holds 1.50 electrons, and the two across it 1.77 each on average. These counts move charge from anions to cations, so they compare only between sites with like neighbours, and to about 0.03 electron. In our tests such counts followed large changes of a gradient, but not always those of about 10%.", "Where the asymmetry is near 1, Vzz's sign and axis say little.", "The remaining notes are on the crystal's structure and ground state.", "The crystal lies 16 meV per atom above another structure of this formula, one built by analogy with a form of Sr₃TeO₆, in space group P-1."]}, "run_times": {"this_property": ["r²SCAN single point with electric field gradients (20 atoms, 120 k-points): 10 s on 16 vCPUs (AMD EPYC).", "r²SCAN single point (20 atoms, 120 k-points): 13 s on 16 vCPUs (AMD EPYC).", "Together these used 6.1 vCPU-minutes."]}}